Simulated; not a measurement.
{"formula": "Sc3RuC4", "space_group": "Immm", "property": "vacancy", "of": {"defect": "Sc vacancy", "site": ["Sc", "2a", 0, 0, 0], "charge": 0}, "method": {"name": "r²SCAN supercell, relaxed in a fixed cell", "program": "dft", "known_error": "In 25 pure metals the vacancy's energy was 0.3 eV from the measured one on average and up to 1.1 eV off; no alloy or metallic compound was checked, and of magnetic compounds only two oxides, whose O vacancies were 0.3 and 0.9 eV too high."}, "notes": ["It is in a supercell of 72 atoms that repeats every 9.9 Å.", "In the compound the chemical potential of Sc is at most its element's, and wherever it is lower, the vacancy costs less by as much.", "An element's sites are numbered in the order in which the structure lists them."], "structure": {"cell": {"a": 3.311, "b": 4.495, "c": 12.366}, "sites": [["Sc", "2a", 0, 0, 0], ["Sc", "4j", 0.5, 0, 0.3105], ["Ru", "2c", 0.5, 0.5, 0], ["C", "8l", 0, 0.3416, 0.3705]], "relaxed_in": "r²SCAN", "starting_structure": "a measured one from the Crystallography Open Database"}, "values": {"formation_energy_with_its_atom_put_in_its_element_eV": 4.24, "the_same_with_no_atom_moved_eV": 4.54, "element_as": "hcp Sc (space group P6_3/mmc, ferromagnetic in r²SCAN, unlike the real metal; the moments lower that metal by about 40 meV per Sc atom)", "change_of_net_moment_muB": 0.0}, "ground_state": {"method": "r²SCAN", "program": "dft", "energy_above_hull_meV_per_atom": 0, "magnetic_order": "none"}, "notes_on_the_results": {"notes": ["Of the sites that DFT relaxed, the cheapest is Sc1.", "Relaxing moves the nearest atoms: 8 C by 0.01 Å outwards; 4 Ru by 0.01 Å inwards.", "A learned potential (PET-OMat) gave DFT its first guesses, and found no other low minimum by pushing the atoms around this vacancy. Also relaxed: Sc2, 0.21 eV higher (its largest move is C's 0.14 Å). That comparison is only on the relaxation's coarser k-points."]}, "run_times": {"this_property": ["The learned potential PET-OMat, relaxations of a supercell with a vacancy (71 atoms, 2 defect positions): 63 s on 16 vCPUs (AMD EPYC).", "r²SCAN relaxation in a fixed cell, 3 runs (3×3×3 k-mesh): from 23 s (71 atoms, 5 steps) to 63 s (71 atoms, 10 steps) on 16 vCPUs (AMD EPYC), summing to 1.9 min.", "r²SCAN single point, 9 runs: from 15 s (71 atoms, 3×3×3 k-mesh) to 95 s (71 atoms, 3×3×3 k-mesh, spin-polarised) on 16 vCPUs (AMD EPYC), summing to 7.5 min.", "r²SCAN single point (8 atoms, 243 k-points): 6 s on 4 vCPUs (AMD EPYC).", "Together these used 2.8 vCPU-hours.", "Its runs, timed or not, include those on the perfect crystal, but not any shared ones behind its element's energy."]}}